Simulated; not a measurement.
{"formula": "YSc3(BO3)4", "space_group": "R32", "property": "dielectric response", "method": {"name": "r²SCAN perturbation theory, at 0 K", "program": "dft", "known_error": "In our tests against measurements, in r²SCAN, electronic permittivities under 5, in transition metals' compounds, were typically 10% off (4 crystals), and static ones under 20 were 4% off (85, mostly measured at room temperature)."}, "notes": ["The indices and the reflectance, at normal incidence, hold well below the gap and above the vibrations, and the polarisability is by Clausius and Mossotti's relation. A single permittivity is a mean over directions, and the single index and the reflectance follow from the mean electronic permittivity. The principal indices are listed lowest first, and the birefringence is their spread.", "Tensors have x along a and y in the plane of a and b, and a Born tensor is that of the atom at its site's listed position, with a row for each direction of the field. An element's sites are numbered in the structure's order.", "The listed frequencies are harmonic, at Γ and transverse, with each degenerate set given once. Stability away from Γ wasn't calculated.", "The static permittivity is for a cell that keeps its shape, so it leaves out any part from a piezoelectric strain.", "The remaining notes are on the crystal's structure and ground state.", "The gap in r²SCAN is typically 20 to 30% too narrow, by our tests."], "structure": {"cell": {"a": 9.745, "c": 7.873}, "sites": [["Y", "3a", 0, 0, 0], ["Sc", "9d", 0.5451, 0, 0], ["B", "3b", 0, 0, 0.5], ["B", "9e", 0.4544, 0, 0.5], ["O", "9e", 0.5948, 0, 0.5], ["O", "9e", 0.8593, 0, 0.5], ["O", "18f", 0.0166, 0.2054, 0.1755]], "relaxed_in": "r²SCAN", "starting_structure": "a calculated one from the Alexandria database"}, "values": {"static_permittivity": 12.4, "electronic_permittivity": 3.44, "ionic_permittivity": 8.92, "refractive_index": 1.85, "principal_refractive_indices": [1.801, 1.881, 1.881], "birefringence": 0.08, "reflectance_below_the_gap": 0.09, "electronic_polarisability_Å3_per_formula_unit": 23.1, "static_permittivity_tensor": [[12.1, 0, 0], [0, 12.1, 0], [0, 0, 12.8]], "electronic_permittivity_tensor": [[3.54, 0, 0], [0, 3.54, 0], [0, 0, 3.24]], "born_charges_e": [{"site": "Y", "mean": 3.83, "tensor": [[3.82, 0, 0], [0, 3.82, 0], [0, 0, 3.86]]}, {"site": "Sc", "mean": 3.9, "tensor": [[3.79, 0, 0], [0, 3.78, 0.07], [0, 0.03, 4.12]]}, {"site": "B1", "mean": 2.48, "tensor": [[3.34, 0, 0], [0, 3.34, 0], [0, 0, 0.76]]}, {"site": "B2", "mean": 2.34, "tensor": [[3.03, 0, 0], [0, 3.13, 0.09], [0, 0.15, 0.87]]}, {"site": "O1", "mean": -2.12, "tensor": [[-3.0, 0, 0], [0, -1.69, -0.37], [0, -0.44, -1.66]]}, {"site": "O2", "mean": -2.12, "tensor": [[-3.07, 0, 0], [0, -1.63, -0.52], [0, -0.52, -1.65]]}, {"site": "O3", "mean": -2.06, "tensor": [[-2.81, -0.13, -0.32], [-0.11, -1.75, -0.51], [-0.26, -0.5, -1.61]]}], "infrared_active_frequencies_cm-1": [64, 93, 149, 159, 167, 184, 209, 226, 233, 249, 268, 277, 299, 335, 354, 385, 393, 396, 439, 580, 632, 639, 668, 698, 734, 735, 966, 1243, 1257, 1264, 1288], "permittivity_that_each_adds": [0.8, 1.22, 0.0, 0.35, 0.09, 0.13, 0.17, 0.66, 0.02, 0.76, 0.83, 0.0, 0.27, 0.47, 0.32, 0.38, 0.17, 1.27, 0.12, 0.0, 0.0, 0.0, 0.04, 0.19, 0.02, 0.0, 0.0, 0.54, 0.0, 0.0, 0.08], "other_optical_frequencies_cm-1": [176, 320, 460, 625, 963, 996, 1274], "highest_polar_longitudinal_frequency_cm-1": 1420}, "ground_state": {"method": "r²SCAN", "program": "dft", "energy_above_hull_meV_per_atom": 18, "magnetic_order": "none"}, "notes_on_the_results": {"notes": ["Of the 8.92 that the ions add to the mean permittivity, 1.27 comes from the vibration at 396 cm⁻¹ (kinetic energy 60% O and 35% Sc), 1.22 from that at 93 cm⁻¹ (48% Y, 34% O and 16% Sc) and 0.83 from that at 268 cm⁻¹ (60% O and 30% Sc). The lowest vibration that adds 0.1 or more is at 64 cm⁻¹ (49% O, 31% Y and 19% Sc), and adds 0.80. The polar vibrations' mean frequency, weighted by what each adds and taken over inverse squares, is 146 cm⁻¹.", "The lowest optical vibration's kinetic energy is 49% O, 31% Y and 19% Sc, and the highest one's 71% B and 29% O."]}, "run_times": {"this_property": ["r²SCAN DFPT Γ-point phonons, permittivity and Born charges with their ground state (20 atoms, 54 k-points, further k-points of its own for the field's response): 43 s on 16 vCPUs (Intel Xeon)."]}}